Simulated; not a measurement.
{"formula": "Fe3Ir5", "space_group": "Cmmm", "property": "Mössbauer parameters", "of": {"nucleus": "193Ir"}, "method": {"name": "r²SCAN", "program": "dft", "known_error": "These runs use the DFT code's usual PAW data, as the ground state did."}, "notes": ["The hyperfine field rests on the calculated magnetic order, leaves out its orbital and dipolar parts, which can be as large, and isn't given as a value. It has hardly been tested at this nucleus, and may be several times off.", "Spin–orbit coupling is left out, which can move the gradients at and beside Ir. In our tests it moved some heavy elements' by next to nothing, and Bi's in Bi₂Se₃ by over half.", "The gradients are those of the magnetic state, whose order, uneven filling of the orbitals or slight distortion can give a site a gradient or an asymmetry that the structure's symmetry forbids.", "Where the asymmetry is near 1, the signs and Vzz's axis say little.", "The remaining notes are on the crystal's structure and ground state.", "r²SCAN puts the magnetic metals Cr, Fe and Co too low in energy beside many of their compounds, so one that has been made can seem unstable, most of all where that element is among its competing phases.", "r²SCAN can give a metal moments that are too large, or that the real one lacks, and can choose the wrong order."], "structure": {"cell": {"a": 7.229, "b": 7.791, "c": 3.857}, "sites": [["Fe", "2a", 0, 0, 0], ["Fe", "4j", 0, 0.2617, 0.5], ["Ir", "2b", 0.5, 0, 0], ["Ir", "4e", 0.25, 0.25, 0], ["Ir", "4h", 0.2377, 0, 0.5]], "relaxed_in": "r²SCAN", "starting_structure": "a calculated one from the Alexandria database"}, "values": {"sites": {"Ir1": {"isomer_shift_mm_per_s": 0.46, "quadrupole_splitting_mm_per_s": 1.2, "Vzz_1e21_V_per_m2": 7.57, "asymmetry": 0.44, "Vzz_axis": "along c", "contact_hyperfine_field_T": null}, "Ir2": {"isomer_shift_mm_per_s": 0.46, "quadrupole_splitting_mm_per_s": 1.52, "Vzz_1e21_V_per_m2": 9.17, "asymmetry": 0.67, "Vzz_axis": "at 46° to its shortest bond (to Fe)", "contact_hyperfine_field_T": null}, "Ir3": {"isomer_shift_mm_per_s": 0.4, "quadrupole_splitting_mm_per_s": 1.43, "Vzz_1e21_V_per_m2": 8.19, "asymmetry": 0.91, "Vzz_axis": "along a", "contact_hyperfine_field_T": null}}, "mean_isomer_shift_mm_per_s": 0.44}, "ground_state": {"method": "r²SCAN", "program": "dft", "energy_above_hull_meV_per_atom": 42, "magnetic_order": "antiferromagnetic"}, "notes_on_the_results": {"notes": ["The parameters are for atoms at rest. Velocities are for the γ ray of 73 keV. The splitting has the sign of eQVzz, for the ground level's tabulated quadrupole moment Q of +751 mb (Stone, IAEA, INDC(NDS)-0833, 2021). A site's number counts its element's sites in the structure's order.", "At Ir1 the calculation gives a contact hyperfine field of size 10.6 T.", "At Ir2 the calculation gives a contact hyperfine field of zero.", "At Ir3 the calculation gives a contact hyperfine field of zero.", "By Löwdin's projections in the DFT code, Ir1's d orbitals hold 7.95 electrons, and dxy + dx²−y² − (dxz + dyz)/2 − dz² is −0.04, with z along the axis of Vzz; Ir2's d orbitals hold 8.03 electrons, and dxy + dx²−y² − (dxz + dyz)/2 − dz² is −0.10, with z along the axis of Vzz; Ir3's d orbitals hold 8.03 electrons, and dxy + dx²−y² − (dxz + dyz)/2 − dz² is −0.05, with z along the axis of Vzz. These counts move charge from anions to cations, so they compare only between sites with like neighbours, and to about 0.03 electron. A positive imbalance makes Vzz more positive, but uneven p orbitals, which aren't counted, often outweigh it.", "The isomer shift is against Ir metal, from the density at the nucleus by a straight line that is fitted to the measured shifts of 7 sites. So few sites make the known error itself unsure, and five of them are complex ions, which we calculated in salts of our own choice."]}, "run_times": {"this_property": ["r²SCAN single point with electric field gradients (16 atoms, 864 k-points, spin-polarised): 11 min on 16 vCPUs (Intel Xeon).", "r²SCAN single point with electric field gradients on a coarser k-mesh as a check (16 atoms, 448 k-points, spin-polarised): 1.9 min on 16 vCPUs (Intel Xeon).", "r²SCAN single point (16 atoms, 448 k-points, spin-polarised): 46 s on 16 vCPUs (AMD EPYC).", "Together these used 3.6 vCPU-hours."]}}